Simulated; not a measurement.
{"formula": "Ac2SeO6", "space_group": "Fm-3m", "property": "orbital make-up of the electronic states", "method": {"name": "r²SCAN, with Löwdin's projections of the states", "program": "our DFT code", "known_error": "In our tests on 61 crystals, our DFT code and VASP agreed within 0.05 eV on a centre and 1 point on a share nine times in ten, but another choice of orbitals often changes a share by 10 to 60% of itself, and typically moves a centre by 0.1 eV, or by 0.3 for an early metal's d and 0.7 for a metal's p."}, "notes": ["Our DFT code projects the states on free atoms' orbitals, made orthogonal by Löwdin's method, and our own script averages over energy, so counts and shares are approximate.", "A shell's centre is the mean energy of the middle 80% of its filled states, over all its element's atoms, and its marks are the means around their 10% and 90% points. Its count includes its share of the bonds, so a formally empty shell has one too.", "What a shell has below the lowest energy that is counted, as in the 2s bands of N, O and F, is left out, so its count can be short.", "Energies are from the valence-band top, and states are counted down to −12 eV. A shell may have gaps between its marks, so its centre is a mean and needn't be a level. Weight in a distant band can pull a mark far out, and the centre too.", "The shares of the highest filled and the lowest empty state are means over any states that are degenerate with them. Those within 0.3 eV can differ, since a flatter band nearby can outweigh that state.", "The d shell of Ac is wide enough to take in part of the neighbours' states, so its weight in the filled states can be too high.", "The f shell of Ac is empty in the free atom, so its count is mixed in from other states, and its weight in the filled states depends much on the projection.", "r²SCAN puts the empty f levels of Ac too low, so their share of the lowest empty states can be too high.", "These states are calculated without spin–orbit coupling, which would split Se 4p.", "The remaining notes are on the crystal's structure and ground state.", "The gap in r²SCAN is typically 20 to 30% too narrow, by our tests."], "caution": "Some of these results are doubtful; see the notes after them.", "values": {"filled_shells": {"Ac 6d": {"electrons_per_atom": 1.0, "centre_eV": -2.32, "lower_mark_eV": -5.1, "upper_mark_eV": -0.7}, "Ac 5f": {"electrons_per_atom": 0.4, "centre_eV": -1.98, "lower_mark_eV": -5.4, "upper_mark_eV": -0.3}, "Se 4p": {"electrons_per_atom": 1.4, "centre_eV": -5.49, "lower_mark_eV": -6.0, "upper_mark_eV": -5.0}, "O 2p": {"electrons_per_atom": 4.7, "centre_eV": -1.86, "lower_mark_eV": -5.1, "upper_mark_eV": -0.3}}, "shares_within_0.3_eV_of_the_valence_band_top_percent": {"O 2p": 94, "Ac 5f": 2, "Ac 6d": 2, "the rest": 2}, "shares_within_0.3_eV_of_the_conduction_band_bottom_percent": {"O 2p": 43, "Ac 5f": 10, "the rest": 46}, "shares_of_the_highest_filled_state_percent": {"O 2p": 96, "Ac 6d": 4}, "shares_of_the_lowest_empty_state_percent": {"O 2p": 40, "Ac 5f": 11, "the rest": 49}}, "structure": {"cell": {"a": 7.849}, "sites": [["Ac", "8c", 0.25, 0.25, 0.25], ["Se", "4a", 0, 0, 0], ["O", "24e", 0.2291, 0, 0]], "relaxed_in": "r²SCAN", "starting_structure": "a calculated one from the Alexandria database"}, "ground_state": {"method": "r²SCAN", "program": "our DFT code", "energy_above_hull_meV_per_atom": 37, "magnetic_order": "none"}, "notes_on_the_results": {"notes": ["The rest of the states lies in shells that aren't named, such as most elements' outer s, or in no orbital, as between the atoms. At the conduction-band bottom it is so large that the named shells are a poor description. Most metals' empty p shells aren't projected on, so their neighbours' counts and shares take in part of that weight.", "The remaining notes are on the crystal's structure and ground state.", "The crystal's relaxation began in space group C2/m with 9 atoms in the primitive cell, and ended within 0.03 Å of the higher symmetry of space group Fm-3m.", "The crystal lies 37 meV per atom above another structure of this formula, one built by analogy with a form of La₂SO₆, in space group C2/c."]}, "run_times": {"this_property": ["Our DFT code, r²SCAN single point with density of states (9 atoms, 6×6×6 k-mesh, 12×12×12 k-mesh for the density of states): 28 s on 4 vCPUs (Intel Xeon)."]}}